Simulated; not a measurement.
{"title": "Selective deposition: HfCl₄ [hafnium tetrachloride] on a layer of the inhibitor SiMe₃(NMe₂) [(dimethylamino)trimethylsilane] on bare β-Mo₂N(001)", "layer": {"each_molecule_binds_by": "SiMe₃(NMe₂) → SiC₅H₁₄N* + ½ H₂", "molecules_in_the_full_cell": 2, "molecules_per_nm2": 1.4, "note": "The layer is taken as given here, whether or not it would form and last at a process's temperature."}, "notation": "A star marks what is bound to the surface, and an inhibitor's group is written as its formula in square brackets.", "series": [{"series": "Selective deposition: HfCl₄ [hafnium tetrachloride] on a layer of SiMe₃(NMe₂) [(dimethylamino)trimethylsilane] on each surface", "what_changes": "the surface"}, {"series": "Selective deposition: each precursor on a layer of SiMe₃(NMe₂) [(dimethylamino)trimethylsilane] on bare β-Mo₂N(001)", "what_changes": "the precursor"}, {"series": "Selective deposition: HfCl₄ [hafnium tetrachloride] on a layer of each inhibitor on bare β-Mo₂N(001)", "what_changes": "the inhibitor"}], "method": {"slab": "The slab was cut from the bulk crystal, with 4 atomic layers. The lowest 2 are held at the bulk's places. The best arrangements from annealing with the learned potential PET-MAD-S were at most 0.01 eV lower in DFT. Learned potentials proposed the layer's packing. For this record DFT relaxed all but the 48 held atoms of the slab's 138 (Mo₆₄Si₂C₁₀H₂₈N₃₄), in a periodic cell of 12.01 by 12.01 Å at 90° (1.44 nm²) that is 25 Å high. Those atoms and that height are the full layer's.", "dft": "Plane-wave PAW DFT, with a cutoff of 510 eV (around which the plane waves fade out), a 2×2 mesh of k-points shifted from Γ by 0.5 and 0.5 of a step, Gaussian smearing of 0.2 eV and a dipole correction. Each gas is one molecule in a box, at the same cutoff. Structures were converged on r²SCAN+rVV10's own forces, to 0.05 eV/Å, or at worst 0.1, unless a doubt says otherwise, by our optimiser, in which a learned potential only chooses the next point. Each energy is then a single point with a search for lower electronic states, magnetic ones included. That search keeps the slab's magnetic order. The values in optB88-vdW and rev-vdW-DF2 are such single points on r²SCAN+rVV10's structures, and not those methods' own minima or saddles.", "search": "The structures were proposed by the potential PET-MAD (PET-MAD-S 1.6, learned from r²SCAN without spin), with D3(BJ) added. For binding, the whole precursor was dropped on the layer from up to 32 starts, and the lowest were briefly annealed with the layer. A reaction's own start counts as bound too, unless the potential's way in to it has a hump that would hinder it. A lower start behind such a hump is noted, or listed as a reaction if it binds by over 1.8 eV. Each search's energies count from the lowest, in DFT, of a few forms of the layer alone, among them any lower one that it had itself made. These reactions were searched, unless a note says otherwise: the sort that is fastest on the clean face and up to two others, at the roomiest places that the layer leaves, and the likeliest of a few sorts of attack on the inhibitor. For each, the precursor was lowered into the layer from up to 32 starts, held with its bonds half made, and annealed. The lowest structures were climbed to saddles, or scanned along those bonds. Where the top was low, the precursor was also drawn back out by stages, to look for a higher point on its way in. DFT then converged the best path's top and its products, but didn't follow the path between them. A saddle has a negative curvature in DFT along the reacting bonds, and may have soft unstable motions besides. Where none was reached, the top is a structure that springs held, without the springs' energy, which can lie above or below the true saddle. Where the way in has a top too, the values are for the one whose free energy at 500 K is estimated to be higher, and each rate takes whichever is higher by its own method and temperature. A second learned potential also annealed some of the best structures, and its structure is used where DFT found that clearly lower. A lower pose or path, or another reaction altogether, may exist.", "states": "All of these are r²SCAN+rVV10's, unless a key names another method. An atom's number is its place in the cell, and a bonded neighbour is any atom within about 1.3 times the sum of the covalent radii, which at a saddle can be a mere contact. Energies count from the surface before the step, with any arriving gas far away. Atoms' moments are Hirshfeld's. The dipole is the whole cell's, and is positive where its positive end is on top. The room above a site is the mean distance to the inhibitors' nearest heavy atom from points 1.5, 3 and 4.5 Å above it, each counted up to 6 Å. Positions are those of the precursor and the atoms that hold it, with the vacuum along +z.", "rates": "Rates are by transition-state theory, from each named method's energies on r²SCAN+rVV10's structures, with a value for each temperature. The spread is the range of the methods' logarithms. rev-vdW-DF2 and optB88-vdW are close kin, so their agreement shows little. Gases are ideal, with their translation, rigid rotation, symmetry number and spin. Vibrations from the clean face are r²SCAN+rVV10's harmonic ones for the same sort of state without the inhibitor, so they leave out any entropy that crowding takes. Estimated vibrations come from a rule of ours, which turns a gas's rigid motions into soft vibrations and is fitted to calculated ones, so their prefactors are only typical ones. On 919 calculated states, most of them outside that fit, it misses the free energy's thermal part by 12% on average (about 13-fold in a rate at 280 °C), and by far more with bulky ligands, so it's shifted to match a like calculated state where there is one. Every site is taken to cover 0.2 nm², to match the calculated one, to ignore its neighbours and to trap each molecule that strikes it while it's empty. Desorption follows from that by detailed balance. “At once” marks a constant over kT/h, about 10¹³ s⁻¹, where this theory fails and no spread is given. A reaction's rate is how fast an unreacted site is converted for good, if that were its only reaction. A product can fall back until its by-product leaves, or until a further step uses it up, which is assumed to take a second. Only the time that a site spends unreacted is counted, so a rate can exceed that step's. The rate includes the wait for a molecule, so it can't exceed the collisions, and methods that all reach that limit may still differ on the barrier. Tunnelling, other conformers and a weakly bound molecule's free gliding are left out, so the spread isn't the whole error. These are single steps on an ideal face, and not rates of growth."}, "known_errors": ["This method's transition states missed our check against measurements: r²SCAN+rVV10 put 18 of 19, mostly of small molecules on silicon and metals, lower against the gas than experiments do, and was off by 0.38 eV on average (76% of their mean size, or 3.7 decades in a rate at 250 °C), and rev-vdW-DF2 by 0.30 eV (59%). A second check judged r²SCAN+rVV10's mean errors by pass marks that we fixed beforehand. Its measurements are mostly of small molecules, and its desorptions mostly of weakly bound ones, near 200 K. The 55 free-energy barriers to desorption from metals were 22% off, mostly too high, which passes, but is no better than guessing one value for all (rev-vdW-DF2 was 30% off, mostly too low, and misses). Without Au and Ag r²SCAN+rVV10's error is 32%, which would miss. The 31 on bare oxides and graphite were 18% off, which passes (rev-vdW-DF2 was 29% off, and misses). The 20 prefactors of desorption were 1.5 decades off, mostly too high, which only just passes, but is no better than guessing one value for all. The 16 free-energy barriers to a first reaction on metals were 26% off, mostly too low, which misses (rev-vdW-DF2 was 26% off, mostly too low, and misses). The 14 free-energy barriers to a layer's decomposition on metals were 51% off, mostly too high, which misses, and is no better than guessing one value for all (rev-vdW-DF2 was 50% off, and misses). The worst was four times too high, in a perfect layer that left its fragments no free site, and 3 more layers gave no value. The 10 chances that a precursor reacts at a collision were 4.2 decades off, too high in 8, which misses, and is no better than guessing one value for all (rev-vdW-DF2 was 4.0 decades off, too high in 8, and misses). About half of those references are our estimates from the dose that saturates a face, whereas the calculation is for its best site. The 12 chances that H₂ or CH₄ reacts at a collision with a metal were 1.6 decades off, too high in 12, which passes (rev-vdW-DF2 was 1.0 decades off, too high in 10, and passes). The 43 full layers' densities were 27% off, which misses. On metals the outcome was right for 42 of 43 molecules that react on heating, and 18 of 27 that leave whole, which misses. Another 5 of its slowest cases hadn't ended. No rate was checked for a precursor of Mo, Ru or Hf, on a native oxide, or for any precursor on a layer.", "The layer is one packing in a small periodic cell, on an ideal slab, and a missing molecule repeats in every cell. A real layer has a range of gaps, and boundaries and dirt, and can spread aside to make room. A co-reactant can also change it, as by hydrolysing a silane's remaining ligands. So these numbers don't say whether a real film grows. No barrier in a layer has been checked against a measurement.", "Forty cases on layers were searched again, from another seed and with twice the effort. In r²SCAN+rVV10, 76 bound states moved by 0.06 eV on average (5% of the binding), and three were lower by 0.2 to 0.9 eV. 126 reactions' tops moved by 0.15 eV (13% of their mean distance from the gas's level): 12 were lower by 0.2 to 1.3 eV, and 14 higher by 0.2 to 1.0. So the fastest rate at 250 °C moved over a hundredfold on 17 of 75 faces. Both searches share their potentials and their rules for sites, and can miss the same path.", "Outside the rates, energies are electronic ones, extrapolated to no smearing, with no zero-point, thermal or entropy terms and no spin–orbit coupling. They hold for this slab and coverage, and the slab's size wasn't varied for this case.", "These are calculated steps on ideal slabs, and no forecast of whether or where a film grows, even where the methods agree. A rule that we built on such steps called 22 of 50 published cases of selective deposition rightly (44%), where always saying “no selectivity” gets 25.", "The Mo₂N(001) slab isn't in its lowest form. The values here count from the slab as it was prepared, unless they say otherwise."], "doubts": ["Some of these results are doubtful; see the notes after them."], "on_the_full_layer": {"the_layer_alone": {"room_above_the_roomiest_site_Å": 3.7, "moments_muB": {"cell": 3.53}, "work_function_eV": 2.9, "cell's_moment_by_method_muB": {"r²SCAN+rVV10": 3.5, "rev-vdW-DF2": 0.0, "optB88-vdW": 0.0}, "dipole_e_Å": 0.97}, "binding": {"value": {"quantity": "adsorption energy of the whole precursor, which is negative where it binds", "eV": {"r²SCAN+rVV10": -2.89, "optB88-vdW": -2.5, "rev-vdW-DF2": -2.46}, "agreement": "The slab's 3 methods with dispersion agree on the sign, and span 0.43 eV, or 15% of r²SCAN+rVV10's value."}, "held_by": "bonding of its Hf to the face's Mo and bonding of its Cl to the face's Mo", "shortest_distances_Å": {"its Cl to the face's Mo": 2.51, "its Hf to the face's Mo": 2.97}, "height_of_its_Hf_above_the_undisturbed_layer's_highest_heavy_atom_Å": -2.7, "bader_charge_of_the_bound_molecule_e": -0.72, "notes": ["In optB88-vdW the atoms' moments differ much from r²SCAN+rVV10's in the bound precursor and the layer alone.", "In rev-vdW-DF2 the atoms' moments differ much from r²SCAN+rVV10's in the bound precursor and the layer alone."]}, "reactions": [{"sort": "scission of its Hf–Cl bond", "equation": "HfCl₄ → HfCl₃* + Cl*", "outcome": "DFT converged a saddle, which in the learned potential leads from the whole precursor to the products. On the way in between the inhibitors, the potential found no hump that lay above both its own top of the reaction and a level 1.1 eV under the gas.", "doubts": ["Some of these results are doubtful; see the notes after them."], "values": [{"quantity": "energy of the saddle, from the layer and the gas apart", "eV": {"r²SCAN+rVV10": -2.3, "optB88-vdW": -1.94, "rev-vdW-DF2": -1.9}, "agreement": "The slab's 3 methods with dispersion agree on the sign, and span 0.40 eV, or 17% of r²SCAN+rVV10's value."}, {"quantity": "barrier, from the bound precursor to the saddle", "eV": {"r²SCAN+rVV10": 0.59, "optB88-vdW": 0.56, "rev-vdW-DF2": 0.56}, "agreement": "The slab's 3 methods with dispersion span 0.03 eV, or 5% of r²SCAN+rVV10's value."}, {"quantity": "that top less the same reaction's on the clean face, each from its own reactants apart, in its own cell and at its own best site, which needn't be the same one", "eV": {"r²SCAN+rVV10": 0.9, "optB88-vdW": 0.73, "rev-vdW-DF2": 0.79}, "agreement": "The slab's 3 methods with dispersion agree on the sign, and span 0.17 eV, or 19% of r²SCAN+rVV10's value."}, {"quantity": "reaction energy with all the products on the surface, from the layer and the gas apart", "eV": {"r²SCAN+rVV10": -2.41, "optB88-vdW": -2.01, "rev-vdW-DF2": -1.97}, "agreement": "The slab's 3 methods with dispersion agree on the sign, and span 0.44 eV, or 18% of r²SCAN+rVV10's value."}], "notes": ["In optB88-vdW the atoms' moments differ much from r²SCAN+rVV10's in the reaction's top, the products on the surface and the layer alone.", "In rev-vdW-DF2 the atoms' moments differ much from r²SCAN+rVV10's in the reaction's top, the products on the surface and the layer alone."], "states": [{"state": "the reaction's top", "energy_eV": -2.3, "lengths_Å": {"Hf139–Cl140": 3.41, "Hf139–Mo92": 2.91, "Cl140–Mo93": 2.88}, "height_of_its_Hf_above_the_undisturbed_layer's_highest_heavy_atom_Å": -2.8, "bonded_neighbours_Å": {"Mo92": "H100 1.97, N63 2.07, N88 2.13, N87 2.25, C98 2.51, Hf139 2.91", "Mo93": "N64 2.01, N88 2.09, N81 2.12, Cl140 2.88", "Hf139": "Cl142 2.39, Cl143 2.45, Cl141 2.47, Mo92 2.91, Mo76 3.00", "Cl140": "Mo76 2.53, Mo93 2.88"}, "bader_charges_e": {"Mo92": 0.81, "Mo93": 1.08, "Hf139": 1.87, "Cl140": -0.68}, "moments_muB": {"cell": 3.95, "Mo92": 0.0, "Mo93": -0.02, "Hf139": 0.0, "Cl140": 0.0}, "work_function_eV": 3.56, "dipole_e_Å": 0.43}, {"state": "the products on the surface", "energy_eV": -2.41, "lengths_Å": {"Hf139–Cl140": 4.85, "Hf139–Mo92": 2.93, "Cl140–Mo93": 2.53}, "height_of_its_Hf_above_the_undisturbed_layer's_highest_heavy_atom_Å": -2.8, "bonded_neighbours_Å": {"Mo92": "H100 1.96, N63 2.06, N88 2.11, N87 2.27, C98 2.47, Hf139 2.93", "Mo93": "N64 2.03, N88 2.06, N81 2.19, Cl140 2.53", "Hf139": "Cl142 2.37, Cl143 2.46, Cl141 2.47, Mo76 2.92, Mo92 2.93", "Cl140": "Mo93 2.53, Mo77 2.67"}, "bader_charges_e": {"Mo92": 0.84, "Mo93": 1.13, "Hf139": 1.82, "Cl140": -0.66}, "moments_muB": {"cell": 3.27, "Mo92": -0.02, "Mo93": 0.0, "Hf139": -0.13, "Cl140": -0.01}, "work_function_eV": 3.53, "dipole_e_Å": 0.46}], "positions_Å": {"the reaction's top": "N63 7.49 7.51 10.06; N64 10.51 10.50 10.08; Mo75 4.51 7.49 12.00; Mo76 7.52 10.55 12.03; N81 11.97 12.02 12.34; N87 5.93 5.97 12.05; N88 9.11 8.98 12.27; Mo89 4.51 10.44 12.12; Mo92 7.58 7.50 12.13; Mo93 10.45 10.57 12.08; C98 7.87 5.78 13.93; H100 7.59 6.93 14.01; Hf139 6.09 8.98 14.14; Cl140 8.62 11.25 14.20; Cl141 4.27 10.58 14.62; Cl142 7.16 8.81 16.27; Cl143 4.46 7.19 14.53"}, "notes_on_the_results": {"doubts": ["The program warned of the electronic state or energy of the products on the surface (changed order)."]}}], "not_searched": ["No further reaction was searched, since in the learned potential the precursor reacts freely with the face itself."], "rates": {"celsius": [150, 250, 350], "gas_pressure_Pa": 10, "log10_collisions_with_a_site_per_second": [4.2, 4.1, 4.1], "the_whole_molecule": {"vibrations": "estimated", "entropy_of_adsorption_J_per_mol_K_at_250_C_and_1_bar": -197, "desorption": {"log10_prefactor_per_second_at_250_C": 18.2, "arrhenius_activation_energy_eV_at_250_C": {"r²SCAN+rVV10": 2.83, "rev-vdW-DF2": 2.4, "optB88-vdW": 2.44}, "log10_rate_constant_per_second": {"r²SCAN+rVV10": [-15.5, -9.1, -4.7], "rev-vdW-DF2": [-10.5, -5.0, -1.3], "optB88-vdW": [-10.9, -5.3, -1.6], "spread": [5.0, 4.1, 3.4]}}, "log10_share_of_sites_taken_if_it_did_not_react": {"r²SCAN+rVV10": [0.0, 0.0, 0.0], "rev-vdW-DF2": [0.0, 0.0, 0.0], "optB88-vdW": [0.0, 0.0, 0.0], "spread": [0.0, 0.0, 0.0]}}, "reactions": [{"equation": "HfCl₄ → HfCl₃* + Cl*", "note": "By r²SCAN+rVV10 at 150 °C its product mostly falls back, so its rate rests on the assumed further step, and would be higher if that is quicker.", "vibrations": "from the clean face and estimated", "over_its_transition_state_from_the_bound_molecule": {"log10_prefactor_per_second_at_250_C": 13.1, "arrhenius_activation_energy_eV_at_250_C": {"r²SCAN+rVV10": 0.63, "rev-vdW-DF2": 0.6, "optB88-vdW": 0.6}, "log10_rate_constant_per_second": {"r²SCAN+rVV10": [5.6, 7.0, 8.0], "rev-vdW-DF2": [5.9, 7.3, 8.2], "optB88-vdW": [6.0, 7.3, 8.3], "spread": [0.4, 0.3, 0.3]}}, "log10_reverse_rate_constant_per_second": {"r²SCAN+rVV10": [11.0, 11.3, 11.5], "rev-vdW-DF2": [11.6, 11.8, 11.9], "optB88-vdW": [11.6, 11.7, 11.9], "spread": [0.6, 0.5, 0.4]}, "log10_rate_of_first_reaching_its_product_per_site_per_second": {"r²SCAN+rVV10": [4.1, 4.1, 4.1], "rev-vdW-DF2": [4.1, 4.1, 4.1], "optB88-vdW": [4.1, 4.1, 4.1], "spread": [0.0, 0.0, 0.0]}, "log10_rate_per_site_per_second": {"r²SCAN+rVV10": [-5.4, -4.3, -3.5], "rev-vdW-DF2": [-5.7, -4.5, -3.6], "optB88-vdW": [-5.6, -4.4, -3.6], "spread": [0.3, 0.2, 0.1]}}]}}, "on_the_layer_with_one_molecule_missing": {"doubts": ["Some of these results are doubtful; see the notes after them."], "the_layer_alone": {"room_above_the_roomiest_site_Å": 6.0, "moments_muB": {"cell": -3.11}, "work_function_eV": 3.19, "cell's_moment_by_method_muB": {"r²SCAN+rVV10": 3.1, "rev-vdW-DF2": 0.0, "optB88-vdW": 0.0}, "dipole_e_Å": 0.74}, "binding": {"doubts": ["Some of these results are doubtful; see the notes after them."], "value": {"quantity": "adsorption energy of the whole precursor, which is negative where it binds", "eV": {"r²SCAN+rVV10": -4.02, "optB88-vdW": -3.51, "rev-vdW-DF2": -3.49}, "agreement": "The slab's 3 methods with dispersion agree on the sign, and span 0.53 eV, or 13% of r²SCAN+rVV10's value."}, "held_by": "bonding of its Cl to the face's Mo", "shortest_distances_Å": {"its Cl to the face's Mo": 2.54}, "height_of_its_Hf_above_the_undisturbed_layer's_highest_heavy_atom_Å": -2.8, "bader_charge_of_the_bound_molecule_e": -0.83, "notes": ["In optB88-vdW the atoms' moments differ much from r²SCAN+rVV10's in the bound precursor and the layer alone.", "In rev-vdW-DF2 the atoms' moments differ much from r²SCAN+rVV10's in the bound precursor and the layer alone."], "notes_on_the_results": {"doubts": ["The program warned of the electronic state or energy of the bound precursor (unconfirmed state)."]}}, "reactions": [{"sort": "scission of its Hf–Cl bond", "equation": "HfCl₄ → HfCl₃* + Cl*", "outcome": "DFT converged a saddle. On the way in between the inhibitors, the potential found no hump that lay above both its own top of the reaction and a level 1.1 eV under the gas.", "doubts": ["Some of these results are doubtful; see the notes after them."], "values": [{"quantity": "energy of the saddle, from the layer and the gas apart", "eV": {"r²SCAN+rVV10": -3.08, "optB88-vdW": -2.62, "rev-vdW-DF2": -2.59}, "agreement": "The slab's 3 methods with dispersion agree on the sign, and span 0.49 eV, or 16% of r²SCAN+rVV10's value."}, {"quantity": "barrier, from the bound precursor to the saddle", "eV": {"r²SCAN+rVV10": 0.94, "optB88-vdW": 0.88, "rev-vdW-DF2": 0.9}, "agreement": "The slab's 3 methods with dispersion span 0.06 eV, or 6% of r²SCAN+rVV10's value."}, {"quantity": "that top less the same reaction's on the clean face, each from its own reactants apart, in its own cell and at its own best site, which needn't be the same one", "eV": {"r²SCAN+rVV10": 0.12, "optB88-vdW": 0.06, "rev-vdW-DF2": 0.1}, "agreement": "The slab's 3 methods with dispersion agree on the sign, and span 0.06 eV, or 50% of r²SCAN+rVV10's value."}, {"quantity": "reaction energy with all the products on the surface, from the layer and the gas apart", "eV": {"r²SCAN+rVV10": -3.16, "optB88-vdW": -2.66, "rev-vdW-DF2": -2.64}, "agreement": "The slab's 3 methods with dispersion agree on the sign, and span 0.52 eV, or 16% of r²SCAN+rVV10's value."}], "notes": ["optB88-vdW's values are less sure, since the program warned of the products on the surface (unconfirmed state).", "In optB88-vdW the atoms' moments differ much from r²SCAN+rVV10's in the reaction's top, the products on the surface and the layer alone.", "rev-vdW-DF2's values are less sure, since the program warned of the products on the surface (unconfirmed state).", "In rev-vdW-DF2 the atoms' moments differ much from r²SCAN+rVV10's in the reaction's top, the products on the surface and the layer alone."], "states": [{"state": "the reaction's top", "energy_eV": -3.08, "lengths_Å": {"Hf118–Cl120": 4.21, "Hf118–Mo79": 2.85, "Cl120–Mo79": 3.03}, "height_of_its_Hf_above_the_undisturbed_layer's_highest_heavy_atom_Å": -2.9, "bonded_neighbours_Å": {"Mo79": "N88 2.16, N83 2.20, Mo71 2.69, Mo72 2.82, Hf118 2.85", "Hf118": "Cl121 2.45, Cl122 2.46, Cl119 2.46, Mo79 2.85", "Cl120": "Mo93 2.51"}, "bader_charges_e": {"Mo79": 0.53, "Hf118": 1.71, "Cl120": -0.68}, "moments_muB": {"cell": -0.76, "Mo79": -0.39, "Hf118": -0.14, "Cl120": -0.02}, "work_function_eV": 3.58, "dipole_e_Å": 0.43}, {"state": "the products on the surface", "energy_eV": -3.16, "lengths_Å": {"Hf118–Cl120": 4.82, "Hf118–Mo79": 2.86, "Cl120–Mo79": 3.56}, "height_of_its_Hf_above_the_undisturbed_layer's_highest_heavy_atom_Å": -2.9, "bonded_neighbours_Å": {"Mo79": "N83 2.16, N88 2.20, Mo71 2.64, Mo72 2.83, Hf118 2.86", "Hf118": "Cl122 2.45, Cl121 2.45, Cl119 2.46, Mo79 2.86", "Cl120": "Mo93 2.59, Mo80 2.61"}, "bader_charges_e": {"Mo79": 0.47, "Hf118": 1.7, "Cl120": -0.67}, "moments_muB": {"cell": -1.01, "Mo79": -0.53, "Hf118": -0.21, "Cl120": -0.02}, "work_function_eV": 3.61, "dipole_e_Å": 0.41}], "positions_Å": {"the reaction's top": "Mo71 9.03 6.02 10.34; Mo72 12.07 9.06 10.25; Mo74 7.56 4.49 12.08; Mo79 10.50 7.53 12.02; N83 12.11 6.06 12.28; N88 9.00 9.08 12.13; Mo92 7.47 7.46 12.13; Mo93 10.61 10.55 12.07; Mo95 10.60 4.57 12.12; Hf118 9.09 6.06 14.03; Cl119 10.90 4.52 14.68; Cl120 11.61 9.44 14.09; Cl121 7.53 7.84 14.68; Cl122 7.47 4.32 14.63"}, "notes_on_the_results": {"doubts": ["Its saddle wasn't followed down to the reactants and the products.", "The program warned of the electronic state or energy of the reaction's top (changed order, unconfirmed state).", "The program warned of the electronic state or energy of the products on the surface (changed order, unconfirmed state)."]}}], "not_searched": ["No further reaction was searched, since in the learned potential the precursor reacts freely with the face itself."], "note_on_the_rates": "The bound precursor hardly leaves at these temperatures, so its metal is taken up however slowly it then reacts.", "rates": {"celsius": [150, 250, 350], "gas_pressure_Pa": 10, "log10_collisions_with_a_site_per_second": [4.2, 4.1, 4.1], "the_whole_molecule": {"vibrations": "estimated", "entropy_of_adsorption_J_per_mol_K_at_250_C_and_1_bar": -197, "desorption": {"log10_prefactor_per_second_at_250_C": 18.2, "arrhenius_activation_energy_eV_at_250_C": {"r²SCAN+rVV10": 3.96, "rev-vdW-DF2": 3.43, "optB88-vdW": 3.45}, "log10_rate_constant_per_second": {"r²SCAN+rVV10": [-29.0, -19.9, -13.8], "rev-vdW-DF2": [-22.7, -14.9, -9.6], "optB88-vdW": [-22.9, -15.0, -9.7], "spread": [6.3, 5.0, 4.2]}}, "log10_share_of_sites_taken_if_it_did_not_react": {"r²SCAN+rVV10": [0.0, 0.0, 0.0], "rev-vdW-DF2": [0.0, 0.0, 0.0], "optB88-vdW": [0.0, 0.0, 0.0], "spread": [0.0, 0.0, 0.0]}}, "reactions": [{"equation": "HfCl₄ → HfCl₃* + Cl*", "note": "By r²SCAN+rVV10 at 150 °C its product mostly falls back, so its rate rests on the assumed further step, and would be higher if that is quicker, as when its parts move apart on the metal or one of them desorbs.", "vibrations": "from the clean face and estimated", "over_its_transition_state_from_the_bound_molecule": {"log10_prefactor_per_second_at_250_C": 13.1, "arrhenius_activation_energy_eV_at_250_C": {"r²SCAN+rVV10": 0.98, "rev-vdW-DF2": 0.94, "optB88-vdW": 0.93}, "log10_rate_constant_per_second": {"r²SCAN+rVV10": [1.4, 3.7, 5.2], "rev-vdW-DF2": [1.9, 4.0, 5.5], "optB88-vdW": [2.0, 4.2, 5.6], "spread": [0.6, 0.5, 0.4]}}, "log10_reverse_rate_constant_per_second": {"r²SCAN+rVV10": [11.4, 11.6, 11.7], "rev-vdW-DF2": [11.8, 11.9, 12.0], "optB88-vdW": [12.0, 12.1, 12.1], "spread": [0.6, 0.5, 0.4]}, "log10_rate_of_first_reaching_its_product_per_site_per_second": {"r²SCAN+rVV10": [1.4, 3.5, 4.0], "rev-vdW-DF2": [1.9, 3.8, 4.1], "optB88-vdW": [2.0, 3.8, 4.1], "spread": [0.6, 0.3, 0.1]}, "log10_rate_per_site_per_second": {"r²SCAN+rVV10": [-10.0, -7.9, -6.6], "rev-vdW-DF2": [-9.9, -7.9, -6.5], "optB88-vdW": [-10.0, -7.9, -6.5], "spread": [0.1, 0.0, 0.1]}}]}, "notes_on_the_results": {"doubts": ["The program warned of the electronic state or energy of the layer alone (unconfirmed state)."]}}, "notes_on_the_results": {"doubts": ["In r²SCAN+rVV10 this slab is slightly lower with weak magnetic moments, which may be an artefact of the functional."]}, "run_times": ["annealing of the layer with the learned potential PET-MAD and D3(BJ), 2 runs (117 to 138 atoms): 497 to 758 s each on 16 vCPUs (AMD EPYC, Intel Xeon).", "search for the precursor's poses on the layer with the learned potential PET-MAD and D3(BJ), 2 runs (122 to 143 atoms): 550 to 636 s each on 16 vCPUs (AMD EPYC).", "search for the precursor's reaction in the layer with the learned potential PET-MAD and D3(BJ), 2 runs (122 to 143 atoms): 1,536 to 2,723 s each on 16 vCPUs (AMD EPYC).", "r²SCAN+rVV10 relaxation of a molecule in the DFT code, with the learned potential PET-MAD choosing the steps (5 atoms): 25 s on 8 vCPUs (AMD EPYC).", "r²SCAN+rVV10 single point of a molecule in the DFT code, with a search for lower electronic states (5 atoms): 30 s on 8 vCPUs (AMD EPYC).", "r²SCAN+rVV10 relaxation, with the learned potential PET-MAD choosing the steps, 11 runs (117 to 143 atoms): 580 to 5,671 s each on 16 vCPUs (AMD EPYC, Intel Xeon).", "anneals by molecular dynamics, and relaxations with a learned potential, and not DFT, 4 runs (122 to 143 atoms): 80 to 182 s each on one shared H100.", "r²SCAN+rVV10 single point, with a search for lower electronic states, 8 runs (117 to 143 atoms): 833 to 4,367 s each on 16 vCPUs (AMD EPYC, Intel Xeon).", "r²SCAN+rVV10 search for a saddle in the DFT code, with the learned potential PET-MAD choosing the steps, 3 runs (122 to 143 atoms): 2,349 to 5,881 s each on 16 vCPUs (AMD EPYC).", "rev-vdW-DF2 single point, with a search for lower electronic states, 8 runs (117 to 143 atoms): 238 to 5,039 s each on 16 vCPUs (AMD EPYC, Intel Xeon).", "optB88-vdW single point, with a search for lower electronic states, 8 runs (117 to 143 atoms): 229 to 1,555 s each on 16 vCPUs (AMD EPYC, Intel Xeon).", "rev-vdW-DF2 single point of a molecule in the DFT code, with a search for lower electronic states (5 atoms): 24 s on 8 vCPUs (AMD EPYC).", "optB88-vdW single point of a molecule in the DFT code, with a search for lower electronic states (5 atoms): 24 s on 8 vCPUs (AMD EPYC)."]}